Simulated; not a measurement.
{"formula": "Rb6Si2O7", "space_group": "P2_1/c", "property": "effective masses", "method": {"name": "r²SCAN without spin–orbit coupling or phonons, as the bare bands' conductivity masses, averaged over each edge's carriers at 300 K", "program": "The DFT code and BoltzTraP2 26.3.1", "known_error": "We have no test on bands as narrow as its holes', whose masses depend strongly on the functional, and whose real carriers often hop as small polarons, while in our tests the electrons' masses of 12 semiconductors were 8% off HSE06's."}, "notes": ["A carrier's mass is the harmonic mean over directions.", "The distance to the next band is the least at one k-point, among the states within 0.1 eV of the edge.", "The remaining notes are on the crystal's structure and ground state.", "The gap in r²SCAN is typically 20 to 30% too narrow, by our tests."], "values": {"electron_mass_mₑ": 0.45, "electron_masses_by_direction_mₑ": {"at 22° from [101]": 0.42, "at 11° from [10−1]": 0.45, "along b": 0.46}, "electron_density_of_states_mass_mₑ": 0.44, "effective_density_of_conduction_states_at_300_K_per_cm3": 7.3e+18, "conduction_bottom_at": "Γ", "distance_to_the_next_conduction_band_eV": 1.4, "hole_mass_mₑ": 5.2, "hole_masses_by_direction_mₑ": {"at 6° from c": 3.5, "along b": 4.4, "at 6° from the normal to the bc plane": 14}, "hole_density_of_states_mass_mₑ": 4.8, "effective_density_of_valence_states_at_300_K_per_cm3": 2.7e+20, "valence_top_at": "Γ", "distance_to_the_next_valence_band_eV": 0.0}, "structure": {"cell": {"a": 6.755, "b": 9.21, "c": 11.32, "beta": 125.57}, "sites": [["Rb", "4e", 0.1089, 0.2226, 0.2239], ["Rb", "4e", 0.293, 0.5257, 0.0458], ["Rb", "4e", 0.4801, 0.1477, 0.0915], ["Si", "4e", 0.1666, 0.6316, 0.6234], ["O", "2a", 0, 0, 0], ["O", "4e", 0.0039, 0.2234, 0.4346], ["O", "4e", 0.2296, 0.5779, 0.7789], ["O", "4e", 0.4116, 0.6555, 0.6288]], "relaxed_in": "r²SCAN", "starting_structure": "a measured one from the Crystallography Open Database"}, "ground_state": {"method": "r²SCAN", "program": "dft", "energy_above_hull_meV_per_atom": 0, "magnetic_order": "none"}, "run_times": {"this_property": ["r²SCAN single point with band energies, 5 runs (30 atoms, 16 k-points): from 15 s (bands at 33 k-points) to 50 s (bands at 320 k-points) on 16 vCPUs (AMD EPYC), summing to 3.3 min.", "BoltzTraP2, band interpolation and Boltzmann transport (30 atoms, 9 bands, 464 irreducible k-points): 6 s on 4 vCPUs (AMD EPYC).", "Together these used 53 vCPU-minutes."]}}